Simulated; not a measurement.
{"formula": "Hf5ZrN6", "space_group": "C2/m", "property": "relaxed structure and formation energy", "method": {"name": "r²SCAN", "program": "dft", "known_error": "On compounds other than oxides and halides in our tests, it missed measured formation enthalpies by 0.06 eV per atom and volumes by 1.6% on average. Its competing phases and elements may have used any of our builds. Put on one zero, their energies agreed within 0.13 meV per atom in nine of ten, but about one magnetic run in fifty ended in another state."}, "notes": ["A learned potential took the relaxation's first steps, and DFT finished it. No distortion of lower symmetry was looked for, except any that an order of spins or orbitals brings, so the crystal may be unstable against one.", "The values with spin–orbit coupling rest on a further run, with no atom moved. All the others leave it out.", "The hull is built from a list of measured and predicted phases of these elements, in the same method. Most of those were relaxed by a learned potential and then loosely by DFT, which in a few left the potential's cell as it was.", "In our tests the cohesive energies of 22 transition metals missed by 0.4 eV per atom on average, and a compound carries its elements' errors in proportion.", "The states at the Fermi level are averaged over about 0.1 eV.", "A label such as Hf1 counts that element's sites, in the structure's order.", "The formation energy is relative to hcp Hf, ω-Zr (lower in r²SCAN than its usual form) and N₂ molecules.", "Our list of phases has no other structure of this formula, so none was compared."], "values": {"formation_energy_eV_per_atom": -1.894, "energy_above_hull_meV_per_atom": 41, "cohesive_energy_eV_per_atom": 7.41, "band_gap_eV": 0.0, "states_at_fermi_level_per_eV_per_atom": 0.29, "unenhanced_sommerfeld_coefficient_mJ_per_K2_per_mol_of_atoms": 0.69, "density_g_per_cm3": 12.66, "volume_Å3_per_atom": 11.67, "magnetic_order": "none", "formation_energy_with_spin_orbit_eV_per_atom": -1.889, "band_gap_with_spin_orbit_eV": 0.0, "states_at_fermi_level_with_spin_orbit_per_eV_per_atom": 0.29, "dimensions_of_bonding": 3, "is_polar": false, "nearest_neighbours_Å": {"Hf–N": 2.23, "Zr–N": 2.31}, "neighbours": {"Hf1": "6 N (2 at 2.23 and 4 at 2.27 Å), 10 Hf (8 at 3.20 and 2 at 3.22 Å) and 2 Zr at 3.21 Å [HfN₆ octahedron]", "Hf2": "6 N (2 at 2.24, 2 at 2.26 and 2 at 2.27 Å), 10 Hf at 3.18 to 3.22 Å and 2 Zr at 3.20 Å [HfN₆ octahedron]", "Hf3": "6 N (2 at 2.26 and 4 at 2.27 Å), 9 Hf at 3.19 to 3.22 Å and 3 Zr (2 at 3.20 and 1 at 3.22 Å) [HfN₆ octahedron]", "Zr": "6 N at 2.31 Å and 12 Hf (8 at 3.20, 2 at 3.21 and 2 at 3.22 Å) [ZrN₆ octahedron]", "N1": "5 Hf (1 at 2.23 and 4 at 2.26 Å) and 1 Zr at 2.31 Å", "N2": "5 Hf (1 at 2.24 and 4 at 2.27 Å) and 1 Zr at 2.31 Å"}, "lowest_mixture_of_other_formulas": [{"formula": "HfN", "space_group": "P6_3/mmc", "share_of_atoms": 0.667, "formation_energy_eV_per_atom": -1.918, "structure_is_from": "OQMD"}, {"formula": "HfZrN2", "space_group": "P6_3/mmc", "share_of_atoms": 0.333, "formation_energy_eV_per_atom": -1.97, "structure_is_from": "Alexandria"}], "energy_above_that_mixture_meV_per_atom": 41}, "structure": {"cell": {"a": 5.557, "b": 9.625, "c": 5.554, "beta": 109.46}, "sites": [["Hf", "2a", 0, 0, 0], ["Hf", "4g", 0, 0.3347, 0], ["Hf", "4h", 0, 0.1659, 0.5], ["Zr", "2d", 0, 0.5, 0.5], ["N", "4i", 0.2449, 0, 0.7536], ["N", "8j", 0.2456, 0.1699, 0.246]], "relaxed_in": "r²SCAN", "before_relaxation": {"source": "a calculated one from the Alexandria database", "space_group": "C2/m", "cell": {"a": 5.564, "b": 9.668, "c": 5.572, "beta": 109.38}, "sites": [["Hf", "2a", 0, 0, 0], ["Hf", "4g", 0, 0.335, 0], ["Hf", "4h", 0, 0.1662, 0.5], ["Zr", "2d", 0, 0.5, 0.5], ["N", "4i", 0.2439, 0, 0.7536], ["N", "8j", 0.2448, 0.1703, 0.2454]]}}, "notes_on_the_results": {"notes": ["Through their 6 N, Hf1 and Hf2 each share edges with 10 Hf and 2 Zr, and corners with 4 Hf (Hf–N–Hf 177 to 178°) and 2 Zr. Through its 6 N, Hf3 shares edges with 9 Hf and 3 Zr, and corners with 6 Hf (Hf–N–Hf 177 to 178°). Through its 6 N, Zr shares edges with 12 Hf, and corners with 6 Hf.", "The HfN in the mixture lies 39 meV per atom below a measured form, which is in space group Fm-3m (COD 1539063).", "The relaxed crystal is itself among the listed phases, one from Alexandria.", "No lower state came from starting with parallel spins."]}, "run_times": {"relaxation_and_ground_state": ["The learned potential PET-MAD, first guess at the structure, which DFT may not use (12 atoms): 11 s on 4 vCPUs (Intel Xeon).", "r²SCAN single point, 2 runs (12 atoms): 14 s (4×4×4 k-mesh, spin-polarised) and 15 s (252 k-points, light settings) on 4 vCPUs (AMD EPYC).", "r²SCAN single point, 3 runs (12 atoms): from 9 s to 11 s (both of those: 252 k-points, spin-polarised, light settings) on 16 vCPUs (AMD EPYC), summing to 31 s.", "r²SCAN relaxation, 2 runs (12 atoms): 13 s (256 k-points, 5 steps) and 19 s (600 k-points, 4 steps) on 16 vCPUs (AMD EPYC).", "r²SCAN single point with band energies (12 atoms, 288 k-points, bands at 452 k-points): 22 s on 16 vCPUs (AMD EPYC).", "r²SCAN single point with density of states (12 atoms, 135 k-points, 1,080-point k-mesh for the density of states): 11 s on 16 vCPUs (AMD EPYC).", "r²SCAN+SOC single point with density of states (12 atoms, 135 k-points, 1,080-point k-mesh for the density of states): 36 s on 16 vCPUs (AMD EPYC).", "Together these used 38 vCPU-minutes."]}}